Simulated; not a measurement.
{"formula": "Sc2Ni2Ge", "space_group": "C2/c", "property": "optical response and colour of a metal", "method": {"name": "r²SCAN", "program": "dft", "known_error": "In our tests on 21 metals, its reflectance near 633 nm missed the measured one by 4 percentage points in the median, but by 19 to 28 in copper, TiN and AuAl₂, and in an earlier test by 38 in VN."}, "notes": ["The spectrum is that of independent particles, without local fields or spin–orbit coupling. The free electrons' damping isn't calculated, but taken as 0.1 eV. The transitions between bands are smeared by 0.1 eV, and their lifetimes, which would smooth peaks and dips, are left out.", "A reflectance is a flat surface's at normal incidence, and the colour is that of its mirror reflection in daylight. They and ε are means over polarisations. The film is free-standing and has that mean ε, and the sunlight is AM1.5G. The sphere is far smaller than the wavelength, and a value for a range is a mean over photon energy.", "The lowest plasmon is taken as the first energy at which ε₁ rises through zero with an ε₂ under 2, or under 5 if that zero is sharp. The strongest peak of energy loss can lie far higher. Over 8 eV ε₁ often grazes zero, so the plasmon can be many eV wide, and another zero could have counted. Its energy hasn't been tested against measurement."], "values": {"unscreened_plasma_energy_of_free_electrons_eV": 2.76, "least_unscreened_plasma_energy_over_polarisations_eV": 2.3, "polarisation_of_plasmon_and_onset": "in the direction in which the crystal conducts best", "lowest_plasmon_eV": 14.93, "interband_onset_eV": null, "reflectance_percent": {"450 nm": 48, "550 nm": 48, "633 nm": 52, "650 nm": 53}, "permittivity_at_633_nm": {"ε1": -0.96, "ε2": 17}, "interband_ε2": {"0.5 eV": 76, "0.75 eV": 49, "1 eV": 37, "1.25 eV": 25, "1.5 eV": 22, "2 eV": 17, "3 eV": 14, "5 eV": 9.1}, "plasmonic_quality_−ε1/ε2_at_633_nm": 0.06, "colour_CIELAB": {"L*": 76, "a*": 2, "b*": 1, "C*": 3}, "sunlight_absorbed_by_an_opaque_piece_percent": 43, "daylight_through_a_10_nm_film_percent": 28, "width_of_hyperbolic_range_eV": 0.0, "absorption_of_a_small_sphere_in_water_um2_per_um3": {"400 to 700 nm": 16, "700 to 1350 nm": 5.7}, "mean_interband_ε2_from_800_to_2500_nm": 39}, "structure": {"cell": {"a": 8.767, "b": 5.07, "c": 7.252, "beta": 104.62}, "sites": [["Sc", "8f", 0.1511, 0.1461, 0.1505], ["Ni", "8f", 0.1332, 0.3651, 0.4974], ["Ge", "4e", 0, 0.6667, 0.25]], "relaxed_in": "r²SCAN", "starting_structure": "a calculated one from the Alexandria database"}, "ground_state": {"method": "r²SCAN", "program": "dft", "energy_above_hull_meV_per_atom": 45, "magnetic_order": "none"}, "notes_on_the_results": {"notes": ["The free electrons' plasma energy is 2.76 eV (3.1 nearly perpendicular to the ab plane, 2.9 along b and 2.3 at 3° from a). The plasmon is given for light polarised in the direction in which the crystal conducts best. That polarisation's ε₁ first rises through zero at 2.24 eV, but with an ε₂ of 12 that is too damped to count as a plasmon. The lowest zero that is sharp, or has little loss, is the plasmon at 14.93 eV.", "For light polarised in the direction in which the crystal conducts best, the ε₂ of the transitions between bands is already over 1 at 0.3 eV, the lowest energy that is looked at, so no onset is given. A clear window, in which it stays under 1 just above the plasmon, is looked for only where the plasmon lies under 5 eV.", "At 633 nm, by axis, ε is −3.7 + 17i at 24° from c, 0.23 + 21i at 39° from a and 0.57 + 15i along b. Depending on the polarisation, the reflectance runs from 48 to 57%, a contrast of 9 points.", "The absorption of a small sphere of it in water has no strong, clear peak between 0.5 and 5 eV, but rises to 56 μm² per μm³ by 5 eV. The sphere's plasmon needs ε₁ near −3.5 and a small ε₂.", "From 0.35 eV to 3.97 eV, ε₁ is negative for one polarisation and positive for another, and that is the widest of several such stretches. But to count as hyperbolic it has to be larger in size than ε₂ in both, and no such range is 0.05 eV wide. Within that stretch it comes nearest at 0.80 eV, where ε is −32 + 58i perpendicular to the ab plane and 17 + 42i along a."]}, "run_times": {"this_property": ["r²SCAN single point with independent-particle optics (10 atoms, 405 k-points, 162 bands, k·p interpolation between the k-points): 62 s on 16 vCPUs (AMD EPYC)."]}}